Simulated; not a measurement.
{"material": "Cmcm CrB(010) on Pm-3m ScAl₃(100)", "family": "joints between two conductors", "design": {"substrate": "ScAl3", "film": "CrB", "fit": 1}, "method": "One abrupt interface between two stoichiometric slabs in vacuum, at 0 K, with the film strained to the substrate. Indices are on the axes of each space group's standard setting. Each crystal was relaxed beforehand in r²SCAN+rVV10 in VASP. The learned potential PET-MAD ranked its faces and endings, and with D3 chose the arrangement, and but for magnetic metals and some other magnets set the film's thinning and inner displacements and each slab's far face, which DFT holds as they are. r²SCAN+rVV10 in our DFT code (PAW, 480 eV, dipole correction) relaxed up to 6 Å on each side of the interface, and the same atoms of each slab alone, for up to three pairs of endings. The values are those of the pair with the highest work of separation less the cost of its two cuts, which is the potential's less what the bare slabs gain in DFT.", "check_against_measurements": {"summary": "The works were compared with published values for 30 pairs. The 6 pairs of solid elements, whose values rest on estimated surface energies, were 0.27 J/m² off (root mean square), but the 24 of a metal on a carbide, nitride or boride, mostly measured as liquid drops and then raised by 28% (the median by which the solid metals' calculated surface energies exceed their liquids' measured surface tensions), were 1.3 J/m² too high on average, and their differences hardly beat predicting none (1.15 against 1.26 J/m²). The work functions of 41 faces, nearly all of elements, were 0.31 eV off, and 0.11 eV too low on average. Works between other compounds, and the distance, are unchecked. About a fifth of the library was added after this comparison: most of its magnets, ordered alloys and semimetals, every crystal of over 24 atoms, and those with Pr, Nd or a noble gas.", "properties": {"work of separation": {"bar": "missed, with an error in a change of 1.18 J/m², against a bar of 0.45 and 1.44 for predicting no change", "least_change_taken_as_resolved": "1.45 J/m²"}, "contact potential": {"bar": "missed, with an error in a change of 0.41 eV, against a bar of 0.30 and 0.82 for predicting no change", "least_change_taken_as_resolved": "0.45 eV"}}}, "warnings": ["Nothing tests how far the two crystals would react in time, or whether this interface could be grown. Other faces, endings or oxygen contents can give very different values."], "substrate": {"formula": "ScAl3", "space_group": "Pm-3m", "lattice_lengths_A": [4.079, 4.079, 4.079], "face": "(100)", "cells_in_the_ending": 1, "outer_planes_before_relaxing": "Al₂, ScAl at 2.0 Å", "on_the_relaxed_bare_face": "each element's outermost atom lies at a depth of 0.0 Å for Al and 2.1 Å for Sc", "bare_work_function_eV": 4.41}, "film": {"formula": "CrB", "space_group": "Cmcm", "lattice_lengths_A": [2.905, 7.79, 2.899], "face": "(010)", "cells_in_the_ending": 1, "outer_planes_before_relaxing": "Cr, B at 0.6 Å, B at 1.6 Å, Cr at 2.3 Å", "on_the_relaxed_bare_face": "each element's outermost atom lies at a depth of 0.0 Å for Cr and 0.5 Å for B", "note": "The lattice lengths are the unstrained crystal's, and the bare levels the strained film's.", "bare_work_function_eV": 4.29}, "fit": "2 cells of CrB(010) on 1 of ScAl₃(100), with [10-1] along [010], in 16.6 Å² and 36 atoms; the film is strained by −0.5% and −0.7% in the plane and +0.4% along its normal", "values": {"work_of_separation_J_per_m2": 5.4, "shortest_distance_across_A": 2.3, "contact_potential_eV": -0.12}, "standard_errors": {}, "definitions": {"work_of_separation_J_per_m2": "The energy to part the interface into two relaxed slabs, with the film still strained.", "shortest_distance_across_A": "The shortest distance between an atom of the substrate and one of the film.", "contact_potential_eV": "The film's work function less the substrate's, on the bare faces that join."}, "search": ["the learned potential PET-MAD, with D3's dispersion, relaxed 32 placings of 4 pairs of endings, and has a work of separation of 5.90 J/m² for this one", "ScAl₃ ends, before relaxing and in one cell of its face, in Al₂, ScAl at 2.0 Å", "CrB ends, before relaxing and in one cell of its face, in Cr, B at 0.6 Å, B at 1.6 Å, Cr at 2.3 Å"], "other_endings": ["in the same DFT with ScAl₃ ending in ScAl, Al₂ at 2.0 Å, which ranks 0.49 J/m² behind: contact potential +0.56 eV and work of separation 4.90 J/m², with a bare work function of 3.73 eV for ScAl₃ and B–Al nearest across (its joined cell's furthest atom, of Al, moved 0.27 Å)"], "bonding": "shortest distance across 2.30 Å (B–Al, the film's atom first); contacts within 1.17 times their covalent radii and 0.7 Å of both atoms' shortest: B–Al 12.0 per nm² at 2.30 Å, Cr–Al 48.1 per nm² at 2.63–2.68 Å", "structure": {"cell_A": [[4.079, 0.0, 0.0], [0.0, 4.079, 0.0], [0.0, 0.0, 35.84]], "symbols": "Sc Al Al Al Sc Al Al Al Sc Al Al Al Cr B B Cr Cr B B Cr Cr B B Cr Cr B B Cr Cr B B Cr Cr B B Cr", "substrate_atoms": 12, "positions_from_the_learned_potential_A": [[4.08, 0.0, 7.01], [2.04, 2.04, 6.99], [0.0, 2.04, 9.02], [2.04, 0.01, 9.02], [4.08, 0.0, 11.1], [2.04, 2.04, 11.09], [0.0, 2.04, 13.13], [2.04, 0.0, 13.13], [0.0, 0.0, 15.16], [2.05, 2.04, 15.19], [0.0, 2.04, 17.27], [2.05, 0.01, 17.27], [3.07, 3.06, 28.85], [3.07, 1.02, 28.41], [2.05, 0.0, 27.32], [2.05, 2.05, 26.67], [2.05, 0.0, 25.07], [2.04, 2.04, 24.44], [1.03, 1.02, 23.42], [3.07, 1.03, 22.8], [3.07, 3.07, 21.19], [3.07, 1.02, 20.55], [2.05, 0.0, 19.54], [2.05, 2.04, 18.98], [1.03, 1.02, 28.85], [1.03, 3.06, 28.41], [0.01, 2.04, 27.32], [0.01, 0.01, 26.67], [0.01, 2.04, 25.07], [0.0, 0.0, 24.44], [3.07, 3.06, 23.42], [1.03, 3.06, 22.8], [1.02, 1.02, 21.19], [1.02, 3.07, 20.55], [0.01, 2.04, 19.54], [0.01, 0.0, 18.88]], "relaxed_positions_A": [[4.08, 0.0, 7.01], [2.04, 2.04, 6.99], [0.0, 2.04, 9.02], [2.04, 0.01, 9.02], [4.08, 0.0, 11.1], [2.04, 2.04, 11.09], [0.0, 2.04, 13.13], [2.04, 0.0, 13.13], [0.0, 0.0, 15.19], [2.04, 2.04, 15.23], [0.0, 2.04, 17.31], [2.04, 0.0, 17.31], [3.06, 3.06, 28.93], [3.06, 1.02, 28.49], [2.04, 0.0, 27.41], [2.04, 2.04, 26.75], [2.04, 0.0, 25.15], [2.04, 2.04, 24.52], [1.02, 1.02, 23.5], [3.06, 1.02, 22.87], [3.07, 3.07, 21.26], [3.07, 1.02, 20.61], [2.04, 0.0, 19.6], [2.04, 2.04, 19.05], [1.02, 1.02, 28.93], [1.03, 3.06, 28.49], [0.0, 2.04, 27.41], [0.0, 0.0, 26.75], [0.0, 2.04, 25.15], [0.0, 0.0, 24.52], [3.06, 3.06, 23.5], [1.02, 3.06, 22.87], [1.02, 1.02, 21.26], [1.02, 3.07, 20.61], [0.0, 2.04, 19.6], [0.0, 0.0, 18.97]], "largest_force_eV_per_A": 0.023}, "run_times": ["structure search with the learned potential PET-MAD and D3 (36 atoms): 78 s on 16 vCPUs (Intel Xeon).", "r²SCAN+rVV10 relaxation of a slab in our DFT code, 5 runs (12 to 36 atoms): 16 to 58 s each on 16 vCPUs (AMD EPYC, Intel Xeon).", "r²SCAN+rVV10 single point of a slab in our DFT code, 5 runs (12 to 36 atoms): 10 to 34 s each on 16 vCPUs (AMD EPYC, Intel Xeon)."]}